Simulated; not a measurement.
{"material": "Ir(111) on YTaO₄(010) (M′-fergusonite structure)", "family": "metal films on oxides and halides", "design": {"metal": "Ir(111)", "substrate": "YTaO4(010)"}, "interface": "Ir(111) on YTaO₄(010) (M′-fergusonite structure)", "metal_structure": "fcc", "model": "A clean film on a clean face, at 0 K. It is strained to a common cell with at least six of its atoms to a layer, and never to a smaller one or a multiple of that, even where the two lattices match, so it usually meets the face at many different sites. The work of adhesion is the work to part them, or twice the metal's surface energy if that is less. The contact angle follows from it by the Young–Dupré equation.", "method": "r²SCAN+rVV10 with PAW at 450 eV, in the DFT code. The learned potential PET-MAD searched for the face's reconstruction and the film's placing, and DFT relaxed the lowest that it found, with the ceramic's lower half held and the film's outer layers rigid. There is no dipole correction. Each material's crystal and surface energy, and an insulator's band edges, were calculated once beforehand, and aren't among this design's timed runs.", "check_against_measurements": {"summary": "The work of adhesion was compared with published wetting, mostly read at second hand (Harding 1970, Ogino 1973, Li 1992, Gladkikh 2015, and others). Nearly all is of liquid drops, whose works were divided by 0.78, the median ratio of the liquids' measured tensions to the calculated surface energies. On 46 pairs, changes were 0.73 J/m² off, against 0.84 for predicting none, but changes of substrate alone were no better than predicting none, and Fe, Co and Ni on silica came out about 1 J/m² too low. So the least change is supported only for a change of metal. A single contact angle, fitted to all pairs, does better, at 0.60. Pairs that reacted in the laboratory were left out, though some are allowed here, such as Ti on MgO. The angle was not scored, and the height and the barrier are unchecked. Three pairs that were found later, on Y₂O₃ and BaTiO₃, were missed by 0.4 to 0.6 J/m², and leave those figures nearly as they are. Only 16 of the listed crystals were compared, so the rest are unchecked, as are films of Sb, Bi and compounds.", "properties": {"work of adhesion": {"bar": "missed, with an error in a change of 0.73 J/m² where at most 0.45 was allowed, and 73% of signs right where 80% were needed", "least_change_taken_as_resolved": "0.8 J/m²"}}, "failed": {"a work of adhesion's change between two substrates": "an error in a change of 0.68 J/m², against a bar of 0.45 and 0.60 for predicting no change"}}, "warnings": ["There is no Hubbard U, and no spin unless the metal is a magnet, so electrons that pass to the oxide's cations are poorly described."], "work_of_adhesion_J_per_m2": 0.79, "work_to_part_J_per_m2": 0.79, "work_to_part_before_sides_relax_J_per_m2": 1.18, "work_to_part_by_PET_MAD_J_per_m2": 0.44, "contact_angle_degrees": 137, "metal_surface_energy_J_per_m2": 2.91, "ceramic_surface_energy_mean_of_both_faces_J_per_m2": 1.03, "first_layer_above_highest_ceramic_atom_angstrom": 2.11, "first_layer_to_nearest_ceramic_atom": {"Ir–O": {"least_angstrom": 2.14, "mean_angstrom": 2.69}, "Ir–Y": {"least_angstrom": 3.11, "mean_angstrom": 3.51}, "Ir–Ta": {"least_angstrom": 3.48, "mean_angstrom": 4.02}}, "in_the_top_angstrom_of_a_cell_of_the_bare_face": "2 O and 1 Y", "area_angstrom2": 80.5, "film_principal_strains": [0.0188, -0.0454], "angle_as_laid_between_film_shortest_in_plane_bond_and_face_shortest_repeat_degrees": 8.5, "k_mesh": [4, 2, 1], "electron_barrier_with_HSE06_edges_eV": 1.61, "ceramic_HSE06_gap_on_its_mesh_eV": 5.75, "barrier_range_over_the_middle_atoms_eV": 0.25, "barrier_definition": "The bulk's HSE06 conduction edge, lined up on the electrostatic potential at the slab's middle atoms, less the slab's r²SCAN+rVV10 Fermi level. The range is the span of those atoms' line-ups. That span is between single sites of a thin, relaxed slab, and isn't the mean's error. In 173 test designs the innermost atoms alone moved the mean by at most about 0.25 eV.", "bulk_HSE06_and_r2SCAN_edges_seconds_on_16_CPUs": 59, "crystals": ["YTaO₄ is indexed in P2/c, with a = 5.103 Å, b = 5.430 Å, c = 5.291 Å, β = 96.4°, as DFT relaxed it. It started from the Crystallography Open Database's entry 1535553, which PET-MAD relaxed first."], "structure_relaxed_by_PET_MAD": {"cell_angstrom": [[-4.72, -5.071, 0.0], [6.434, -10.141, 0.0], [0.0, 0.0, 29.855]], "elements": ["O", "O", "O", "O", "O", "O", "Y", "Y", "Y", "Ta", "Ta", "Ta", "O", "O", "O", "O", "O", "O", "O", "O", "O", "O", "O", "O", "Ta", "Ta", "Ta", "Y", "Y", "Y", "O", "O", "O", "O", "O", "O", "O", "O", "O", "O", "O", "O", "Y", "Y", "Y", "Ta", "Ta", "Ta", "O", "O", "O", "O", "O", "O", "O", "O", "O", "O", "O", "O", "Ta", "Ta", "Ta", "Y", "Y", "Y", "O", "O", "O", "O", "O", "O", "Ir", "Ir", "Ir", "Ir", "Ir", "Ir", "Ir", "Ir", "Ir", "Ir", "Ir", "Ir", "Ir", "Ir", "Ir", "Ir", "Ir", "Ir", "Ir", "Ir", "Ir", "Ir", "Ir", "Ir", "Ir", "Ir", "Ir", "Ir", "Ir", "Ir", "Ir", "Ir", "Ir", "Ir", "Ir", "Ir", "Ir", "Ir", "Ir", "Ir", "Ir", "Ir", "Ir", "Ir", "Ir", "Ir", "Ir", "Ir", "Ir", "Ir", "Ir", "Ir"], "positions_angstrom": [[-1.434, -8.698, 5.5], [-2.006, -3.627, 5.5], [3.857, -8.698, 5.5], [0.503, -6.514, 5.5], [-0.068, -1.444, 5.5], [1.075, -11.585, 5.5], [1.894, -5.071, 6.436], [-3.397, -5.071, 6.436], [2.466, -10.142, 6.436], [-0.466, -7.606, 6.614], [-1.037, -2.536, 6.614], [4.826, -7.606, 6.614], [0.927, -8.824, 7.355], [0.355, -3.753, 7.355], [1.498, -13.894, 7.355], [-1.858, -6.388, 7.354], [4.005, -11.459, 7.354], [3.434, -6.388, 7.354], [0.199, -1.368, 8.155], [1.342, -11.51, 8.155], [0.771, -6.439, 8.155], [-1.702, -8.773, 8.156], [-2.273, -3.702, 8.156], [3.59, -8.773, 8.156], [1.609, -2.535, 8.85], [2.752, -12.676, 8.85], [2.18, -7.606, 8.85], [-0.18, -10.141, 9.198], [-0.751, -5.071, 9.198], [5.112, -10.141, 9.198], [-2.448, -6.348, 10.042], [3.414, -11.418, 10.042], [2.843, -6.348, 10.042], [0.946, -3.794, 10.042], [2.089, -13.935, 10.042], [1.518, -8.864, 10.042], [-1.123, -8.865, 10.977], [-1.688, -3.793, 11.044], [4.138, -8.878, 10.98], [0.219, -6.334, 10.98], [-0.387, -1.279, 11.044], [0.762, -11.418, 10.977], [1.894, -5.051, 11.779], [-3.397, -5.071, 11.769], [2.464, -10.161, 11.779], [-0.451, -7.603, 12.138], [-1.037, -2.536, 12.219], [4.808, -7.608, 12.137], [0.965, -8.75, 12.89], [0.407, -3.638, 12.974], [1.529, -13.826, 12.798], [-1.892, -6.458, 12.801], [3.953, -11.574, 12.973], [3.394, -6.459, 12.888], [0.247, -1.229, 13.741], [1.337, -11.434, 13.625], [0.819, -6.308, 13.645], [-1.698, -8.849, 13.625], [-2.322, -3.845, 13.741], [3.54, -8.899, 13.647], [1.741, -2.415, 14.285], [2.616, -12.801, 14.281], [2.179, -7.602, 14.262], [-0.176, -10.137, 14.719], [-0.593, -4.92, 14.803], [4.948, -10.294, 14.799], [-1.783, -6.644, 15.463], [3.5, -11.847, 15.617], [3.22, -6.695, 15.53], [0.858, -3.371, 15.623], [1.433, -13.651, 15.463], [1.141, -8.503, 15.535], [4.958, -24.955, 17.778], [4.869, -27.63, 17.732], [2.814, -20.678, 17.789], [2.721, -23.415, 17.676], [2.648, -26.112, 17.775], [7.269, -23.769, 17.594], [0.742, -16.358, 17.794], [0.583, -19.101, 17.783], [0.47, -21.816, 17.597], [5.119, -19.505, 17.768], [5.04, -22.182, 17.659], [3.019, -15.195, 17.778], [2.895, -17.981, 17.742], [5.752, -23.603, 19.862], [5.636, -26.346, 19.986], [3.614, -19.345, 19.989], [3.526, -22.095, 19.916], [3.419, -24.787, 19.974], [3.341, -27.538, 19.939], [1.499, -15.041, 19.965], [1.406, -17.79, 19.982], [1.287, -20.534, 19.941], [1.211, -23.226, 19.9], [5.832, -20.906, 19.958], [-0.917, -18.937, 19.956], [3.708, -16.64, 19.916], [6.513, -22.304, 22.142], [6.413, -25.034, 22.142], [4.401, -18.014, 22.142], [4.302, -20.744, 22.142], [4.202, -23.474, 22.142], [4.103, -26.204, 22.142], [2.289, -13.723, 22.142], [2.19, -16.453, 22.142], [2.091, -19.184, 22.142], [1.992, -21.914, 22.142], [1.892, -24.644, 22.142], [-0.12, -17.623, 22.142], [-0.219, -20.354, 22.142], [4.906, -24.904, 24.356], [4.807, -27.635, 24.356], [2.795, -20.614, 24.356], [2.696, -23.344, 24.356], [2.596, -26.074, 24.356], [7.217, -23.734, 24.356], [0.683, -16.323, 24.356], [0.584, -19.054, 24.356], [0.484, -21.784, 24.356], [5.105, -19.444, 24.356], [5.006, -22.174, 24.356], [2.993, -15.153, 24.356], [2.894, -17.884, 24.356]]}, "structure_relaxed_by_DFT": {"cell_angstrom": [[-4.72, -5.071, 0.0], [6.434, -10.141, 0.0], [0.0, 0.0, 29.855]], "elements": ["O", "O", "O", "O", "O", "O", "Y", "Y", "Y", "Ta", "Ta", "Ta", "O", "O", "O", "O", "O", "O", "O", "O", "O", "O", "O", "O", "Ta", "Ta", "Ta", "Y", "Y", "Y", "O", "O", "O", "O", "O", "O", "O", "O", "O", "O", "O", "O", "Y", "Y", "Y", "Ta", "Ta", "Ta", "O", "O", "O", "O", "O", "O", "O", "O", "O", "O", "O", "O", "Ta", "Ta", "Ta", "Y", "Y", "Y", "O", "O", "O", "O", "O", "O", "Ir", "Ir", "Ir", "Ir", "Ir", "Ir", "Ir", "Ir", "Ir", "Ir", "Ir", "Ir", "Ir", "Ir", "Ir", "Ir", "Ir", "Ir", "Ir", "Ir", "Ir", "Ir", "Ir", "Ir", "Ir", "Ir", "Ir", "Ir", "Ir", "Ir", "Ir", "Ir", "Ir", "Ir", "Ir", "Ir", "Ir", "Ir", "Ir", "Ir", "Ir", "Ir", "Ir", "Ir", "Ir", "Ir", "Ir", "Ir", "Ir", "Ir", "Ir", "Ir"], "positions_angstrom": [[-1.434, -8.698, 5.5], [-2.006, -3.627, 5.5], [3.857, -8.698, 5.5], [0.503, -6.514, 5.5], [-0.068, -1.444, 5.5], [1.075, -11.585, 5.5], [1.894, -5.071, 6.436], [-3.397, -5.071, 6.436], [2.466, -10.142, 6.436], [-0.466, -7.606, 6.614], [-1.037, -2.536, 6.614], [4.826, -7.606, 6.614], [0.927, -8.824, 7.355], [0.355, -3.753, 7.355], [1.498, -13.894, 7.355], [-1.858, -6.388, 7.354], [4.005, -11.459, 7.354], [3.434, -6.388, 7.354], [0.199, -1.368, 8.155], [1.342, -11.51, 8.155], [0.771, -6.439, 8.155], [-1.702, -8.773, 8.156], [-2.273, -3.702, 8.156], [3.59, -8.773, 8.156], [1.609, -2.535, 8.85], [2.752, -12.676, 8.85], [2.18, -7.606, 8.85], [-0.18, -10.141, 9.198], [-0.751, -5.071, 9.198], [5.112, -10.141, 9.198], [-2.448, -6.348, 10.042], [3.414, -11.418, 10.042], [2.843, -6.348, 10.042], [0.946, -3.794, 10.042], [2.089, -13.935, 10.042], [1.518, -8.864, 10.042], [-1.12, -8.862, 10.952], [-1.688, -3.792, 11.011], [4.136, -8.874, 10.952], [0.225, -6.339, 10.952], [-0.384, -1.281, 11.01], [0.762, -11.422, 10.951], [1.894, -5.045, 11.795], [-3.396, -5.071, 11.779], [2.468, -10.168, 11.794], [-0.441, -7.607, 12.135], [-1.036, -2.536, 12.205], [4.803, -7.606, 12.134], [0.983, -8.754, 12.856], [0.42, -3.63, 12.929], [1.534, -13.825, 12.754], [-1.891, -6.458, 12.753], [3.943, -11.583, 12.927], [3.378, -6.461, 12.853], [0.242, -1.234, 13.7], [1.311, -11.45, 13.598], [0.813, -6.31, 13.602], [-1.667, -8.834, 13.601], [-2.314, -3.838, 13.7], [3.549, -8.904, 13.603], [1.767, -2.397, 14.265], [2.596, -12.816, 14.264], [2.181, -7.607, 14.225], [-0.175, -10.14, 14.772], [-0.577, -4.893, 14.788], [4.943, -10.318, 14.786], [-1.758, -6.62, 15.427], [3.457, -11.818, 15.554], [3.249, -6.75, 15.492], [0.907, -3.389, 15.557], [1.402, -13.661, 15.428], [1.118, -8.458, 15.499], [4.952, -24.95, 17.702], [4.878, -27.636, 17.674], [2.819, -20.674, 17.702], [2.73, -23.419, 17.63], [2.645, -26.112, 17.69], [7.279, -23.77, 17.6], [0.751, -16.366, 17.694], [0.584, -19.108, 17.68], [0.479, -21.836, 17.592], [5.126, -19.51, 17.691], [5.041, -22.188, 17.618], [3.025, -15.197, 17.711], [2.897, -17.99, 17.69], [5.738, -23.61, 19.816], [5.63, -26.347, 19.903], [3.61, -19.344, 19.897], [3.516, -22.083, 19.841], [3.415, -24.785, 19.882], [3.328, -27.531, 19.856], [1.501, -15.036, 19.874], [1.396, -17.785, 19.897], [1.296, -20.522, 19.86], [1.197, -23.223, 19.833], [5.829, -20.902, 19.878], [-0.916, -18.934, 19.87], [3.7, -16.626, 19.855], [6.507, -22.301, 22.072], [6.407, -25.032, 22.072], [4.395, -18.011, 22.072], [4.296, -20.741, 22.072], [4.196, -23.472, 22.072], [4.097, -26.202, 22.072], [2.283, -13.72, 22.072], [2.184, -16.451, 22.072], [2.085, -19.181, 22.072], [1.986, -21.911, 22.072], [1.886, -24.642, 22.072], [-0.126, -17.621, 22.072], [-0.226, -20.351, 22.072], [4.9, -24.902, 24.286], [4.801, -27.632, 24.286], [2.789, -20.611, 24.286], [2.689, -23.342, 24.286], [2.59, -26.072, 24.286], [7.21, -23.732, 24.286], [0.677, -16.321, 24.286], [0.578, -19.051, 24.286], [0.478, -21.781, 24.286], [5.099, -19.441, 24.286], [5.0, -22.172, 24.286], [2.987, -15.151, 24.286], [2.888, -17.881, 24.286]]}, "run_times": ["search of a film's placings with PET-MAD (124 atoms): 68 s on 16 vCPUs (Intel Xeon).", "r²SCAN+rVV10 relaxation of a slab, 5 runs (52 to 124 atoms): 42 to 309 s each on 16 vCPUs (AMD EPYC, Intel Xeon).", "r²SCAN+rVV10 levels of a slab (124 atoms): 80 s on 16 vCPUs (AMD EPYC)."]}